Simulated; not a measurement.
{"formula": "BaNd2ZnO5", "space_group": "I4/mcm", "property": "Bader charges", "method": {"name": "r²SCAN, with Bader's analysis of the density", "program": "our DFT code", "known_error": "In our tests on ten compounds of lanthanides with 4f in the core, our DFT code's charge on the lanthanide was 0.03 to 0.08 e higher than VASP's, and no other element's differed by more."}, "notes": ["A Bader charge is not an oxidation state: in a salt it's usually smaller, and in an alloy it also counts how the atoms share the space.", "Our own script averages the atoms' charges, and gives any maximum of the density on a bond between two like atoms of a non-metal or metalloid to those atoms.", "The remaining notes are on the crystal's structure and ground state.", "Nd is calculated as trivalent, with its 4f electrons held in the core, so their moment and levels are left out. Its PAW file is pslibrary's, regenerated with an added f projector that was set by agreement with VASP.", "The gap in r²SCAN is usually too narrow, but the 4f levels that are left out, above all Pr's and Tb's, can really lie inside a wide gap, and make the real one narrower still."], "structure": {"cell": {"a": 6.771, "c": 11.561}, "sites": [["Ba", "4a", 0, 0, 0.25], ["Nd", "8h", 0.1726, 0.6726, 0], ["Zn", "4b", 0, 0.5, 0.25], ["O", "4c", 0, 0, 0], ["O", "16l", 0.1442, 0.6442, 0.3687]], "relaxed_in": "r²SCAN", "starting_structure": "a measured one from the Crystallography Open Database"}, "values": {"mean_charges_e": {"Ba": 1.55, "Nd": 2.14, "Zn": 1.2, "O": -1.4}, "mean_basin_volumes_Å3": {"Ba": 22.6, "Nd": 15.8, "Zn": 10.5, "O": 13.6}}, "ground_state": {"method": "r²SCAN", "program": "our DFT code", "energy_above_hull_meV_per_atom": 0, "magnetic_order_without_4f_moments": "none"}, "run_times": {"this_property": ["Our DFT code, r²SCAN single point with Bader charges (18 atoms, 144 k-points): 25 s on 4 vCPUs (AMD EPYC)."]}}